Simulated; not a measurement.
{"formula": "YRhGa", "space_group": "Pnma", "property": "orbital make-up of the electronic states", "method": {"name": "r²SCAN, with Löwdin's projections of the states", "program": "our DFT code", "known_error": "In our tests on 61 crystals, our DFT code and VASP agreed within 0.05 eV on a centre and 1 point on a share nine times in ten, but another choice of orbitals often changes a share by 10 to 60% of itself, and typically moves a centre by 0.1 eV, or by 0.3 for an early metal's d and 0.7 for a metal's p."}, "notes": ["Our DFT code projects the states on free atoms' orbitals, made orthogonal by Löwdin's method, and our own script averages over energy, so counts and shares are approximate.", "A shell's centre is the mean energy of the middle 80% of its filled states, over all its element's atoms, and its marks are the means around their 10% and 90% points. Its count includes its share of the bonds, so a formally empty shell has one too.", "Energies are from the Fermi level, and states are counted down to −12 eV, or −17 for Y 4d, Ga 4s and Ga 4p. A shell may have gaps between its marks, so its centre is a mean and needn't be a level. Weight in a distant band can pull a mark far out, and the centre too.", "Densities of states are of both spins, and are converged to about 5%, except beside narrow peaks and in dips. Those at the Fermi level are averaged over about 0.1 eV, so beside a steep edge they take in its tail.", "The rest of the states lies in shells that aren't named, such as most elements' outer s, or in no orbital, as between the atoms. Most metals' empty p shells aren't projected on, so their neighbours' counts and shares take in part of that weight.", "The d shell of Y is wide enough to take in part of the neighbours' states, so its weight in the filled states and at the Fermi level can be too high.", "The remaining notes are on the crystal's structure and ground state.", "A crystal with this formula and space group has been made, but this one began from another, predicted structure, and needn't have the same arrangement of atoms."], "caution": "The crystal's structure or ground state is in some doubt; see the notes after the results.", "values": {"filled_shells": {"Y 4d": {"electrons_per_atom": 2.0, "centre_eV": -2.36, "lower_mark_eV": -6.1, "upper_mark_eV": -0.3}, "Rh 4d": {"electrons_per_atom": 8.4, "centre_eV": -2.48, "lower_mark_eV": -3.9, "upper_mark_eV": -1.3}, "Ga 4s": {"electrons_per_atom": 1.2, "centre_eV": -6.84, "lower_mark_eV": -7.9, "upper_mark_eV": -3.1}, "Ga 4p": {"electrons_per_atom": 2.2, "centre_eV": -2.6, "lower_mark_eV": -4.3, "upper_mark_eV": -0.3}}, "states_at_the_fermi_level_per_eV_per_atom": 0.66, "mean_states_per_eV_per_atom_in_ranges_from_the_fermi_level": {"−1.5 to 0 eV": 0.6, "−0.3 to 0 eV": 0.72, "0 to 0.3 eV": 0.47, "0 to 1.5 eV": 0.53}, "shares_at_the_fermi_level_percent": {"Y 4d": 37, "Ga 4p": 35, "Rh 4d": 21, "Ga 4s": 1, "the rest": 6}, "states_at_the_fermi_level_per_eV_per_atom_of_its_element": {"Y 4d": 0.73, "Rh 4d": 0.41, "Ga 4s": 0.023, "Ga 4p": 0.7}}, "structure": {"cell": {"a": 7.094, "b": 4.484, "c": 7.154}, "sites": [["Y", "4c", 0.0158, 0.25, 0.1947], ["Rh", "4c", 0.3414, 0.25, 0.9336], ["Ga", "4c", 0.1984, 0.25, 0.6039]], "relaxed_in": "r²SCAN", "starting_structure": "a calculated one from the Open Quantum Materials Database"}, "ground_state": {"method": "r²SCAN", "program": "our DFT code", "energy_above_hull_meV_per_atom": 0, "magnetic_order": "none"}, "notes_on_the_results": {"notes": ["Within 1.5 eV of the Fermi level the density of states, per eV and atom and averaged over about 0.1 eV, is highest (0.86) at the lower end of that range. Within 1.5 eV of the Fermi level it is lowest (0.35) at +0.35 eV.", "The remaining notes are on the crystal's structure and ground state.", "Learned potentials relaxed some other structures of this formula and put them higher, and DFT didn't calculate them, so one may still be lower."]}, "run_times": {"this_property": ["Our DFT code, r²SCAN single point with density of states (12 atoms, 200 k-points, 1,350-point k-mesh for the density of states): 33 s on 16 vCPUs (AMD EPYC)."]}}